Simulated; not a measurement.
{"formula": "Ba2CrTaSe6", "space_group": "C2/m", "property": "relaxed structure and formation energy", "method": {"name": "r²SCAN+rVV10", "program": "dft"}, "notes": ["A learned potential took the relaxation's first steps, and DFT finished it. No distortion of lower symmetry was looked for, except any that an order of spins or orbitals brings, so the crystal may be unstable against one.", "The values with spin–orbit coupling rest on a further run, with no atom moved and the spins started along c. All the others leave it out.", "The hull is built from a list of measured and predicted phases of these elements, in the same method. Most of those were relaxed by a learned potential and then loosely by DFT, which in a few left the potential's cell as it was.", "In our tests the cohesive energies of 22 transition metals missed by 0.4 eV per atom on average, and a compound carries its elements' errors in proportion.", "A label such as Ba1 counts that element's sites, in the structure's order.", "The formation energy is relative to bcc Ba, antiferromagnetic bcc Cr, bcc Ta and trigonal Se.", "Our list of phases has no other structure of this formula, so none was compared.", "Without a U, the gap in r²SCAN+rVV10 of a compound with moments on an open d shell can be several times too narrow.", "With spin–orbit coupling a gap in r²SCAN+rVV10 is usually too narrow, so it needn't be nearer the real one than the gap without.", "r²SCAN+rVV10 can choose the wrong magnetic order, or give one to a crystal that really has none."], "caution": "Some of these results are doubtful; see the notes after them.", "structure": {"cell": {"a": 12.299, "b": 7.062, "c": 13.034, "beta": 113.48}, "sites": [["Ba", "4i", 0.1271, 0, 0.3665], ["Ba", "4i", 0.2845, 0, 0.877], ["Cr", "4i", 0.4292, 0, 0.2467], ["Ta", "2a", 0, 0, 0], ["Ta", "2d", 0, 0.5, 0.5], ["Se", "4i", 0.2257, 0, 0.0927], ["Se", "4i", 0.3613, 0, 0.6046], ["Se", "8j", 0.0054, 0.2521, 0.8612], ["Se", "8j", 0.1244, 0.2524, 0.6429]], "relaxed_in": "r²SCAN+rVV10", "before_relaxation": {"source": "a calculated one from the Alexandria database", "space_group": "R-3m", "cell": {"a": 7.166, "c": 36.227}, "sites": [["Ba", "6c", 0, 0, 0.1172], ["Ba", "6c", 0, 0, 0.2964], ["Cr", "6c", 0, 0, 0.4171], ["Ta", "3a", 0, 0, 0], ["Ta", "3b", 0, 0, 0.5], ["Se", "18h", 0.1648, 0.8352, 0.6255], ["Se", "18h", 0.1662, 0.8338, 0.4566]]}}, "values": {"formation_energy_eV_per_atom": -1.463, "energy_above_hull_meV_per_atom": 34, "cohesive_energy_eV_per_atom": 4.74, "band_gap_eV": 0.79, "gap_is_direct": false, "least_direct_gap_eV": 0.82, "density_g_per_cm3": 6.28, "volume_Å3_per_atom": 25.96, "magnetic_order": "antiferromagnetic", "kind_of_order_is_decided_in_this_method": true, "net_moment_μB_per_formula_unit": 0.0, "formation_energy_with_spin_orbit_eV_per_atom": -1.462, "band_gap_with_spin_orbit_eV": 0.66, "dimensions_of_bonding": 3, "is_polar": false, "nearest_neighbours_Å": {"Cr–Se": 2.51, "Ta–Se": 2.55, "Ba–Se": 3.17}, "neighbours": {"Ba1": "11 Se (9 at 3.28 to 3.57 and 2 at 4.03 Å) [1 more Se at 4.20 Å]", "Ba2": "11 Se at 3.17 to 3.80 Å [1 more Se at 4.02 Å]", "Cr": "6 Se (3 at 2.51, 1 at 2.53 and 2 at 2.57 Å) and 1 Ta at 3.06 Å [CrSe₆ octahedron, angles 86 to 93°]", "Ta1": "6 Se (2 at 2.55 and 4 at 2.56 Å) [TaSe₆ octahedron]", "Ta2": "6 Se at 2.57 Å and 2 Cr at 3.06 Å [TaSe₆ octahedron, angles 86 to 94°]", "Se1": "1 Cr at 2.51 Å, 1 Ta at 2.55 Å (Cr–Se–Ta 159°) and 3 Ba (1 at 3.17 and 2 at 3.56 Å)", "Se2": "1 Cr at 2.53 Å, 1 Ta at 2.57 Å (Cr–Se–Ta 74°) and 3 Ba (1 at 3.29 and 2 at 3.55 Å)", "Se3": "1 Ta at 2.56 Å, 1 Cr at 2.57 Å (Ta–Se–Cr 165°) and 4 Ba (2 at 3.28 to 3.31 and 2 at 3.79 to 3.80 Å)", "Se4": "1 Cr at 2.51 Å, 1 Ta at 2.57 Å (Cr–Se–Ta 74°) and 4 Ba (3 at 3.40 to 3.57 and 1 at 4.03 Å)"}, "lowest_mixture_of_other_formulas": [{"formula": "Ba3Ta2Se8", "space_group": "P2", "share_of_atoms": 0.65, "formation_energy_eV_per_atom": -1.608, "structure_is_by_analogy": true}, {"formula": "BaCr2Se4", "space_group": "Pmmn", "share_of_atoms": 0.35, "formation_energy_eV_per_atom": -1.29, "structure_is_by_analogy": true}], "energy_above_that_mixture_meV_per_atom": 34}, "notes_on_the_results": {"notes": ["The crystal's relaxation began in space group R-3m with 20 atoms in the primitive cell, and didn't keep that symmetry.", "Through its 11 Se, Ba1 shares faces with 4 Ba, 2 Cr and 3 Ta, edges with 3 Ba, 1 Cr and 1 Ta, and corners with 8 Ba and 3 Cr. Through its 11 Se, Ba2 shares faces with 4 Ba, 3 Cr and 3 Ta, edges with 3 Ba and 1 Cr, and corners with 8 Ba and 2 Ta. Through its 6 Se, Cr shares faces with 5 Ba and 1 Ta, edges with 2 Ba, and corners with 3 Ba and 3 Ta. Through its 6 Se, Ta1 shares faces with 6 Ba, edges with 2 Ba, and corners with 6 Cr. Through its 6 Se, Ta2 shares faces with 6 Ba and 2 Cr, and corners with 4 Ba.", "The band gap is indirect, from a point near k = (0.06, 0, 0.28) to Γ. At their nearest, the two edges' k-points lie 0.16 Å⁻¹ apart. The least direct gap lies at a point near k = (0, 0, 0.22). Here k is in the reciprocal axes of the conventional cell.", "Its band edges weren't searched for again with spin–orbit coupling, so its gap with that may be too wide."], "on_the_method": {"known_error": "On compounds with a large volume per atom in our tests, it missed measured formation enthalpies by 0.06 eV per atom and volumes by 1.7% on average. Its competing phases and elements may have used any of our builds. Put on one zero, their energies agreed within 0.13 meV per atom in nine of ten, but about one magnetic run in fifty ended in another state."}}, "run_times": {"relaxation_and_ground_state": ["The learned potential PET-OMat, first guess at the structure, which DFT may not use (20 atoms): 11 s on 4 vCPUs (Intel Xeon).", "r²SCAN+rVV10 single point (20 atoms, 25 k-points, spin-polarised): 68 s on 4 vCPUs (Intel Xeon).", "r²SCAN+rVV10 single point, 18 runs: from 13 s (20 atoms, 108 k-points, light settings) to 2.8 min (40 atoms, 54 k-points, spin-polarised, light settings) on 16 vCPUs (Intel Xeon), summing to 20 min.", "r²SCAN+rVV10 relaxation, 3 runs (spin-polarised): from 55 s (20 atoms, 108 k-points, 7 steps) to 2.1 min (40 atoms, 16 k-points, 9 steps) on 16 vCPUs (Intel Xeon), summing to 4.5 min.", "r²SCAN+rVV10 single point with band energies, 5 runs (20 atoms, spin-polarised): from 41 s (24 k-points, bands at 11 k-points) to 2.3 min (81 k-points, bands at 98 k-points) on 16 vCPUs, summing to 6.6 min.", "r²SCAN+rVV10+SOC single point with band energies (20 atoms, 24 k-points, bands at 11 k-points): 2.2 min on 16 vCPUs (Intel Xeon).", "Together these used 9.1 vCPU-hours."]}}